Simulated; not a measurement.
{"defect": "a dangling bond on Si, backed by two O and one Si", "passivant": "As in place of the Si", "place": "1.4 Å into the amorphous SiO₂ from interface 1, Si(110) under SiO₂", "stack": "SiO₂ on Si(110)", "series": ["one dangling bond's passivants (at H123, a dangling bond on Si, backed by two O and one Si) in a stack of SiO₂ on Si(110), by the passivant", "As in place of the Si on the dangling bonds in a stack of SiO₂ on Si(110)", "As in place of the X (X is the site's own atom), at the dangling bond that H123 leaves in a stack of SiO₂ on Si(110), and in stacks of the same bonding, by the channel's share of Ge"], "model": "The clean cell has 231 atoms and is 10.9 × 11.5 Å in the plane. It repeats 19 Å of Si and 12 Å of amorphous SiO₂, with no vacuum. In the plane the Si has r²SCAN's lattice constant (a = 5.444 Å). The film is one small, fully bonded network of about 2.3 g/cm³, which stands in for the glass. The channel's atoms with one, two and three bonds to O number 10, 1 and 0 at interface 1, and 10, 0 and 0 at interface 2. The cell is one of 48 networks that were annealed by switching bonds under a model of springs, with six H atoms on chosen sorts of site. The learned potential PET-MAD relaxed the lowest, and r²SCAN chose among eight for a low energy, a clean gap, a small field in the channel and a usual density. The cell was aged until 47 anneals and pushes with PET-MAD proposed nothing that r²SCAN put 0.01 eV lower. r²SCAN then relaxed its atoms and its period. A real interface has many local structures, and this is only one.", "method": "Plane-wave PAW DFT in our DFT code, with waves that fade out about a cutoff of 510 eV and end at 561, the one k-point (¼, ¼, ¼) and 0.01 eV of Gaussian smearing. The meta-GGA r²SCAN and the screened hybrid HSE06 each relaxed all the atoms, at a fixed lattice. The learned potential PET-MAD, which knows no charge, relaxed 12 starts of the bare defect and 15 with the passivant, and proposed their forms. Rough neutral single points, and then the relaxed states' orbitals, suggested which charges could be stable with the Fermi level between about -1.6 and 2.7 eV on HSE06's scale below. No charge past ±4 was tried, nor past ±2 in a cell that differs from the clean one only by an O atom or an added H. r²SCAN relaxed the likeliest forms, and any that were built by rule, with the charge +1, 0 or −1 when bare and +2, +1, 0 or −2 with the passivant. HSE06 relaxed the lowest of them, and further starts. Each charge's lowest state was then solved again with a free spin and a search for lower electronic states. A charge counts only if it stays at the defect, and its periodic images are removed by this study's own solution of Komsa and Pasquarello's model for layered dielectrics. The single points are only of the charges that HSE06 holds. So small a cell can't show a shallow level. A layer's band edges are calculated apart, in the same functional on a k-mesh, and lined up by the potential at its inner atoms. They are the bulk material's, and lack a thin layer's confinement, though a monolayer's are those of the lone sheet. A crystal's have r²SCAN's shift from spin–orbit coupling, which nothing else has, and a glass's lie in the tails of its bands. No energy has vibrations or temperature.", "known_errors": "Against 10 measured activation energies of H₂'s reaction with dangling bonds and of the H's loss, with zero-point terms, HSE06 was 0.35 eV off on average (16% of their size). That missed our marks, but beat predicting no change between like cases. The others' mean misses were: HISS 0.36 eV (17%), r²SCAN 0.39 eV (18%). At the Si and Ge of a channel, its barriers counted from H₂ in the gas were on average 0.33 eV too low (21%), and its energies to free an H atom 0.48 eV too high (18%). Some of the measured barriers count from H₂ dissolved in the oxide, which could move that first error by 0.1 eV (6%) either way. Those are all in Si, SiGe, SiC or SiO₂, and no other material's, passivant's or step's energy was checked. r²SCAN's anharmonic X–H stretches were on average 2.6% from 12 measured ones, some of them on free surfaces. That failed our check, as it did no better between like cases than predicting no change. Against 10 measured levels of dangling bonds at Si and SiC under SiO₂, HSE06 was 0.58 eV off on average (28% of the gap). That failed our check, as it did no better between like cases than predicting no change. On Si its +1/0 levels were on average 0.31 eV too low (28%), and its 0/−1 levels 0.13 eV too high (12%). On SiC those of a C adatom over a second-layer C, which may not be the measured centre, were 2.01 eV too high (62%). Against 46 measured levels of main-group defects in bulk crystals, placed in the middle of such stacks' channels, HSE06 gave a value for 43, and was 0.13 eV off on average (7% of the gap). That missed our marks, but beat predicting no change between like cases. Against 24 measured levels of transition metals placed likewise, HSE06 was 0.18 eV off on average (13% of the gap). That passed our check. Against 9 measured levels in insulators, which are less surely assigned, HSE06 gave a value for 7, and was 0.54 eV off on average (8% of the insulator's calculated gap), mostly too low. That missed our marks, but beat predicting no change between like cases. Against 36 measured valence offsets at insulators, HSE06 was 0.73 eV off on average (36% of their size), mostly too low. That missed our marks, but beat predicting no change between like cases. HSE06's isotropic hyperfine couplings were a median of 22% from 9 measured ones. That missed our marks, but beat predicting no change between like cases. This stack's HSE06 barrier for holes from Si into amorphous SiO₂, as a mean over its interfaces, is 0.91 eV (20%) under the median of 4 laboratories' measurements. This stack's HSE06 barrier for electrons from the valence edge of Si into amorphous SiO₂, as a mean over its interfaces, is 0.33 eV (8%) under the median of 2 laboratories' measurements. A 4×4 k-mesh moved r²SCAN's formation energies of seven defects by up to 0.03 eV (about 1%) in a stack on Si that is 12 Å wide, and a Si vacancy's by 0.18 eV (about 5%) in one of 11 Å. The search for forms had one round unless the method says two, and it can miss a lower one, above all in a glass. After one round, a harder search put some charge over 0.1 eV lower in r²SCAN in 18 of 70 random defects, by 0.55 eV on average (19% of those formation energies) and up to 1.3. After two, a third round did so in 8 of 50 others, by 0.47 eV on average (23% of those formation energies) and up to 1.0. A state with fewer than two unpaired electrons had our DFT code's light search for lower electronic states, and its standard one lowered none of 180 such states. In 139 defects, VASP's r²SCAN levels on the same structures differed by 0.02 eV on average (0.8% of the first layer's HSE06 gap). In 73 cases drawn at random, a wider search from another seed found a passivated form over 0.1 eV lower in r²SCAN for 21, by up to 3.44 eV (74% of its binding energy). In 69 cases, VASP's r²SCAN binding energy on the same structures differed by 0.03 eV on average (0.5%).", "notes": ["Bare: The defect may have further levels in its own layer's wider gap, since a charge whose orbital lies in the bands of Si can't be kept on it here.", "Bare: At a level outside the gap of Si, one of the two charges would in time give its carrier to those bands. It stays at the defect here, since this thin cell's gap is wider or its own atoms hold it.", "With the passivant: Other charges were tried only in r²SCAN, which gave none that HSE06 took up. This cell can't show a shallow level.", "With the passivant: The defect may have further levels in its own layer's wider gap, since a charge whose orbital lies in the bands of Si can't be kept on it here."], "conventions": "Edges, levels and orbitals count from each functional's own valence edge of Si, where that layer comes nearest to the bare defect. A built-in field makes that edge vary with depth, which moves any energy that changes the charge. A binding energy is what it takes to remove the passivant, and a reaction energy is negative where passivation gives energy off. A solid element has its r²SCAN structure, with rVV10 for As, a dense k-mesh, and no spin unless it's Cr, Mn, Fe, Co or Ni. An energy at an edge or at mid-gap has the Fermi level there in Si, and each defect in its lowest held charge. Atoms keep their numbers in the clean stack, added ones follow those, and z runs across the layers. Each near atom is at its periodic image nearest the defect, so a bond may cross the cell's edge. An IAO charge is an atom's charge in our DFT code's intrinsic atomic orbitals.", "band_edges_eV": {"HSE06": {"Si": {"valence": 0.0, "conduction": 1.13}, "amorphous SiO₂": {"valence": -3.53, "conduction": 3.94}}, "HISS": {"Si": {"valence": 0.0, "conduction": 1.41}, "amorphous SiO₂": {"valence": -4.02, "conduction": 4.53}}, "TASK": {"Si": {"valence": 0.0, "conduction": 1.0}, "amorphous SiO₂": {"valence": -3.3, "conduction": 5.2}}, "r²SCAN": {"Si": {"valence": 0.0, "conduction": 0.76}, "amorphous SiO₂": {"valence": -2.95, "conduction": 3.41}}, "G₀W₀ from HSE06, in the bulk crystal, on HSE06's scale, with no like correction to the defect's levels": {"known_error": "G₀W₀'s edges aren't shown to be better than the hybrids'. It has no vertex terms or vibrations, its gap of Si is 1.41 eV, or 26% over the 1.12 measured at room temperature, and a start from r²SCAN made seven crystals' gaps 6 to 15% narrower.", "Si": {"valence": -0.55, "conduction": 0.86}}}, "reaction_energy_at_mid-gap_eV": {"exchanging atoms with grey As and Si": {"HSE06": 1.23, "HISS": 1.35, "r²SCAN": 1.28}}, "effect on the gap of Si": {"bare, it has a deep level in the gap; with the passivant, it is neutral across the gap": ["HSE06", "HISS", "r²SCAN"]}, "lowest_held_charges_as_the_Fermi_level_rises_through_that_gap": {"bare": {"HSE06": ["+1", "0"], "HISS": ["+1", "0"], "TASK": ["+1", "0"], "r²SCAN": ["+1", "0"]}, "passivated": {"HSE06": ["0"], "HISS": ["0"], "r²SCAN": ["0"]}}, "charge_transition_levels_eV": {"bare": {"+1/0": {"HSE06": 0.62, "HISS": 0.77, "TASK": 0.24, "r²SCAN": 0.29}, "0/−1": {"HSE06": 1.54, "HISS": 1.91, "TASK": 1.44, "r²SCAN": 1.25}}, "passivated": "No deep level was found."}, "agreement_of_the_functionals": {"all_give_the_reaction_with_the_elements_one_sign": true, "all_give_one_effect_on_the_gap": true}, "bare_at_mid-gap_in_HSE06": [{"charge": "+1", "net_spin_moment_mu_B": 0, "atoms": [{"atom": "Si122", "bonds_angstrom": {"O228": 1.576, "O189": 1.584, "Si113": 2.294}, "bond_angles_degrees": [116.7, 119.7, 123.3], "iao_charge": 1.4, "iao_charge_in_the_clean_stack": 1.2}], "largest_move_of_a_host_atom_angstrom": {"within 5 Å": 0.57, "beyond": 0.2}, "localised_orbitals": [{"eV": 1.14, "spin": "both", "filling": 0.0, "share_on_the_near_atoms": 0.68, "largest_shares": {"Si122": 0.33, "Si113": 0.08, "Si105": 0.06}}], "included_correction_for_periodic_images_eV": 0.07}], "passivated_in_HSE06": [{"charge": "0", "net_spin_moment_mu_B": 0, "atoms": [{"atom": "As232", "bonds_angstrom": {"O228": 1.766, "O189": 1.775, "Si113": 2.45}, "bond_angles_degrees": [99.8, 102.6, 106.0], "iao_charge": 0.94}], "new_bonds_angstrom": {"Si113–As232": 2.45, "O189–As232": 1.77, "O228–As232": 1.77}, "largest_move_of_a_host_atom_angstrom": {"within 5 Å": 0.09, "beyond": 0.02}, "included_correction_for_periodic_images_eV": 0.0, "near_atoms_angstrom": {"As232": [0.0, 0.0, 0.0], "O228": [1.11, 1.33, 0.33], "O189": [1.05, -1.38, 0.39], "Si113": [-0.18, 0.04, -2.44], "Si157": [1.91, -2.58, -0.25], "Si154": [1.78, 2.73, -0.11], "O193": [-2.3, 2.18, -1.1], "O202": [-1.68, -1.76, 2.33], "Si118": [-1.45, 2.04, -2.51], "O205": [-2.26, -2.4, -1.34], "Si117": [-1.36, -1.98, -2.67], "O226": [3.09, -1.96, -1.16], "O186": [1.01, -3.57, -1.18], "O197": [0.86, 3.67, -1.06], "O163": [-2.44, 0.94, 2.99], "Si130": [-2.76, -0.65, 2.82], "O227": [3.14, 2.38, -0.93]}}], "charges_tried_and_not_held_with_the_passivant": {"r²SCAN": {"+2": "a hole lay in the stack's own filled states, wholly or in part", "+1": "a hole lay in the stack's own filled states, wholly or in part", "−2": "an electron lay in the stack's own empty states, wholly or in part"}}, "run_times": ["r²SCAN relaxation in our DFT code, 15 runs (230 to 231 atoms): 48 to 260 s each on 16 vCPUs (AMD EPYC, Intel Xeon, Intel Xeon 6975P-C).", "search of the defect's forms with the learned potential PET-MAD, 2 runs (230 atoms): 171 to 260 s each on 16 vCPUs (AMD EPYC).", "r²SCAN single point with a search for lower states in our DFT code, 5 runs (230 to 231 atoms): 84 to 177 s each on 16 vCPUs (AMD EPYC, Intel Xeon 6975P-C).", "r²SCAN rough single points on the proposed forms in our DFT code, 3 runs (230 atoms): 53 to 200 s each on 16 vCPUs (AMD EPYC, Intel Xeon).", "HSE06 relaxation in our DFT code, 5 runs (230 to 231 atoms): 184 to 412 s each on 16 vCPUs (AMD EPYC, Intel Xeon 6975P-C).", "HSE06 single point with a search for lower states in our DFT code (231 atoms): 36 s on one H100.", "HSE06 relaxation in our DFT code (230 atoms): 28 s on one H200.", "HSE06 single point with a search for lower states in our DFT code, 3 runs (230 atoms): 28 to 47 s each on one H200.", "HISS single point with a search for lower states in our DFT code, 3 runs (230 atoms): 53 to 62 s each on one H200.", "HISS single point with a search for lower states in our DFT code, 2 runs (230 to 231 atoms): 45 to 59 s each on one H100.", "TASK single point with a search for lower states in our DFT code, 4 runs (230 to 231 atoms): 85 to 161 s each on 16 vCPUs (AMD EPYC).", "HSE06 single point with a search for lower states in our DFT code (230 atoms): 846 s on 32 vCPUs (Intel Xeon)."]}